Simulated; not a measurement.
{"material": "Mo(110) on MoSi-ended Mo₃Si(001) (A15 structure)", "family": "metal films on silicides and a germanide", "design": {"metal": "Mo(110)", "substrate": "Mo3Si(001):MoSi"}, "interface": "Mo(110) on MoSi-ended Mo₃Si(001) (A15 structure)", "metal_structure": "bcc", "model": "A clean film on a clean face, at 0 K. It is strained to a common cell with at least six of its atoms to a layer, and never to a smaller one or a multiple of that, even where the two lattices match, so it usually meets the face at many different sites. The work of adhesion is the work to part them, or twice the metal's surface energy if that is less. The contact angle follows from it by the Young–Dupré equation.", "method": "r²SCAN+rVV10 with PAW at 450 eV, in the DFT code. The learned potential PET-MAD searched for the face's reconstruction and the film's placing, and DFT relaxed the lowest that it found, with the ceramic's lower half held and the film's outer layers rigid. There is no dipole correction. Each material's crystal and surface energy, and an insulator's band edges, were calculated once beforehand, and aren't among this design's timed runs.", "check_against_measurements": {"summary": "No measurement of wetting was found for these crystals, so the values are unchecked. On insulating oxides and halides, the same method's changes were 0.73 J/m² off, against 0.84 for predicting none.", "properties": {}}, "warnings": ["This face's ending names its highest atoms, or an ionic crystal's highest cation, which needn't make up its whole outer plane."], "work_of_adhesion_J_per_m2": 4.81, "work_to_part_J_per_m2": 4.81, "work_to_part_before_sides_relax_J_per_m2": 5.49, "work_to_part_by_PET_MAD_J_per_m2": 4.27, "given_back_as_sides_relax_J_per_m2": {"film": 0.49, "ceramic": 0.18}, "contact_angle_degrees": 65, "metal_surface_energy_J_per_m2": 3.37, "ceramic_surface_energy_mean_of_both_faces_J_per_m2": 3.13, "first_layer_above_highest_ceramic_atom_angstrom": 2.15, "first_layer_to_nearest_ceramic_atom": {"Mo–Mo": {"least_angstrom": 2.7, "mean_angstrom": 2.86, "film_atoms": 14, "film_atoms_near_the_least": 11, "near_means_within_angstrom": 0.35}, "Mo–Si": {"least_angstrom": 2.42, "mean_angstrom": 3.09, "film_atoms": 14, "film_atoms_near_the_least": 5, "near_means_within_angstrom": 0.35}}, "in_the_top_angstrom_of_a_cell_of_the_bare_face": "1 Si and 2 Mo", "area_angstrom2": 95.0, "film_principal_strains": [0.0297, -0.0566], "angle_as_laid_between_film_shortest_in_plane_bond_and_face_shortest_repeat_degrees": 0.0, "k_mesh": [4, 2, 1], "crystals": ["Mo₃Si is indexed in Pm-3n, with a = 4.874 Å, as DFT relaxed it. It started from the Crystallography Open Database's entry 1539541, which PET-MAD relaxed first."], "structure_relaxed_by_PET_MAD": {"cell_angstrom": [[4.874, 4.874, 0.0], [-9.748, 9.748, 0.0], [0.0, 0.0, 28.365]], "elements": ["Mo", "Mo", "Mo", "Mo", "Mo", "Mo", "Mo", "Mo", "Si", "Si", "Si", "Si", "Mo", "Mo", "Mo", "Mo", "Mo", "Mo", "Mo", "Mo", "Mo", "Mo", "Mo", "Mo", "Si", "Si", "Si", "Si", "Mo", "Mo", "Mo", "Mo", "Mo", "Mo", "Mo", "Mo", "Mo", "Mo", "Mo", "Mo", "Si", "Si", "Si", "Si", "Mo", "Mo", "Mo", "Mo", "Mo", "Mo", "Mo", "Mo", "Mo", "Mo", "Mo", "Mo", "Si", "Si", "Si", "Si", "Mo", "Mo", "Mo", "Mo", "Mo", "Mo", "Mo", "Mo", "Mo", "Mo", "Mo", "Mo", "Mo", "Mo", "Mo", "Mo", "Mo", "Mo", "Mo", "Mo", "Mo", "Mo", "Mo", "Mo", "Mo", "Mo", "Mo", "Mo", "Mo", "Mo", "Mo", "Mo", "Mo", "Mo", "Mo", "Mo", "Mo", "Mo", "Mo", "Mo", "Mo", "Mo", "Mo", "Mo", "Mo", "Mo", "Mo", "Mo", "Mo", "Mo", "Mo", "Mo", "Mo", "Mo", "Mo", "Mo", "Mo", "Mo", "Mo", "Mo"], "positions_angstrom": [[-3.632, 4.88, 13.849], [-3.647, 9.858, 13.828], [-8.552, 9.68, 13.756], [1.213, 4.819, 13.881], [-1.212, 4.928, 13.88], [-1.196, 9.816, 13.757], [-6.097, 9.636, 13.828], [3.633, 4.862, 13.851], [2.436, 7.311, 13.936], [-2.425, 7.432, 13.897], [-2.438, 12.187, 13.547], [2.425, 2.318, 13.898], [0.011, 7.329, 12.798], [-4.832, 7.327, 12.833], [-4.915, 12.17, 12.83], [-0.01, 2.42, 12.797], [2.429, 6.086, 11.478], [-2.42, 6.094, 11.46], [-2.436, 10.955, 11.352], [-7.321, 10.956, 11.464], [-2.428, 3.659, 11.478], [-2.426, 8.538, 11.463], [-7.313, 8.539, 11.351], [2.42, 3.65, 11.459], [-4.854, 4.884, 11.428], [-4.873, 9.748, 11.456], [-0.02, -0.009, 11.428], [0.001, 4.875, 11.455], [0.005, 7.309, 10.303], [-4.857, 7.317, 10.329], [-4.889, 12.178, 10.328], [-0.003, 2.436, 10.302], [-3.656, 4.874, 9.016], [-3.656, 9.748, 9.016], [-8.53, 9.748, 9.016], [1.218, 4.874, 9.016], [-1.218, 4.874, 9.016], [-1.218, 9.748, 9.016], [-6.093, 9.748, 9.016], [3.656, 4.874, 9.016], [-2.437, 2.437, 9.016], [-2.437, 7.311, 9.016], [-7.311, 7.311, 9.016], [2.437, 2.437, 9.016], [-0.0, 7.311, 7.788], [-4.874, 7.311, 7.788], [-4.874, 12.185, 7.788], [-0.0, 2.437, 7.788], [2.437, 6.087, 6.641], [-2.437, 6.087, 6.641], [-2.437, 10.961, 6.641], [-7.311, 10.961, 6.641], [-2.437, 3.661, 6.641], [-2.437, 8.535, 6.641], [-7.311, 8.535, 6.641], [2.437, 3.661, 6.641], [-0.0, 9.748, 6.46], [-4.874, 9.748, 6.46], [-4.874, 14.622, 6.46], [-0.0, 4.874, 6.46], [0.002, 7.31, 5.5], [-4.873, 7.31, 5.5], [-4.873, 12.185, 5.5], [0.002, 2.436, 5.5], [-2.402, 17.91, 16.21], [-4.844, 16.878, 15.428], [-7.294, 15.713, 16.228], [-4.868, 19.494, 16.333], [-7.317, 18.398, 16.228], [-9.765, 17.24, 15.436], [-7.338, 21.079, 16.21], [-9.769, 20.167, 16.209], [-12.14, 18.99, 16.176], [-9.742, 22.976, 16.089], [-12.18, 21.928, 15.975], [-14.62, 20.887, 16.091], [-12.224, 24.872, 16.174], [-4.843, 13.946, 16.211], [-6.076, 12.01, 18.394], [-3.67, 15.878, 18.358], [-6.066, 14.82, 18.425], [-3.643, 18.631, 18.438], [-6.071, 17.555, 18.396], [-8.544, 16.557, 18.396], [-6.101, 20.352, 18.438], [-8.552, 19.291, 18.423], [-10.946, 18.233, 18.359], [-8.54, 22.102, 18.394], [-10.984, 21.047, 18.349], [-13.401, 20.015, 18.329], [-10.963, 23.846, 18.328], [-13.381, 22.812, 18.35], [-2.434, 17.75, 20.642], [-4.872, 16.705, 20.642], [-7.308, 15.661, 20.642], [-4.872, 19.49, 20.642], [-7.308, 18.446, 20.642], [-9.746, 17.401, 20.642], [-7.308, 21.231, 20.642], [-9.746, 20.187, 20.642], [-12.183, 19.142, 20.642], [-9.746, 22.972, 20.642], [-12.183, 21.927, 20.642], [-14.62, 20.883, 20.642], [-12.183, 24.712, 20.642], [-4.872, 13.92, 20.642], [-6.09, 12.005, 22.865], [-3.653, 15.835, 22.865], [-6.09, 14.79, 22.865], [-3.653, 18.62, 22.865], [-6.09, 17.575, 22.865], [-8.527, 16.531, 22.865], [-6.09, 20.361, 22.865], [-8.527, 19.316, 22.865], [-10.964, 18.272, 22.865], [-8.527, 22.101, 22.865], [-10.964, 21.057, 22.865], [-13.401, 20.012, 22.865], [-10.964, 23.842, 22.865], [-13.401, 22.798, 22.865]]}, "structure_relaxed_by_DFT": {"cell_angstrom": [[4.874, 4.874, 0.0], [-9.748, 9.748, 0.0], [0.0, 0.0, 28.365]], "elements": ["Mo", "Mo", "Mo", "Mo", "Mo", "Mo", "Mo", "Mo", "Si", "Si", "Si", "Si", "Mo", "Mo", "Mo", "Mo", "Mo", "Mo", "Mo", "Mo", "Mo", "Mo", "Mo", "Mo", "Si", "Si", "Si", "Si", "Mo", "Mo", "Mo", "Mo", "Mo", "Mo", "Mo", "Mo", "Mo", "Mo", "Mo", "Mo", "Si", "Si", "Si", "Si", "Mo", "Mo", "Mo", "Mo", "Mo", "Mo", "Mo", "Mo", "Mo", "Mo", "Mo", "Mo", "Si", "Si", "Si", "Si", "Mo", "Mo", "Mo", "Mo", "Mo", "Mo", "Mo", "Mo", "Mo", "Mo", "Mo", "Mo", "Mo", "Mo", "Mo", "Mo", "Mo", "Mo", "Mo", "Mo", "Mo", "Mo", "Mo", "Mo", "Mo", "Mo", "Mo", "Mo", "Mo", "Mo", "Mo", "Mo", "Mo", "Mo", "Mo", "Mo", "Mo", "Mo", "Mo", "Mo", "Mo", "Mo", "Mo", "Mo", "Mo", "Mo", "Mo", "Mo", "Mo", "Mo", "Mo", "Mo", "Mo", "Mo", "Mo", "Mo", "Mo", "Mo", "Mo", "Mo"], "positions_angstrom": [[-3.619, 4.894, 13.822], [-3.649, 9.854, 13.806], [-8.56, 9.677, 13.74], [1.214, 4.814, 13.843], [-1.213, 4.933, 13.843], [-1.187, 9.817, 13.741], [-6.098, 9.64, 13.806], [3.62, 4.853, 13.82], [2.437, 7.31, 13.898], [-2.394, 7.426, 13.851], [-2.436, 12.184, 13.569], [2.393, 2.321, 13.848], [0.016, 7.329, 12.783], [-4.823, 7.322, 12.844], [-4.924, 12.173, 12.846], [-0.015, 2.419, 12.782], [2.428, 6.095, 11.457], [-2.418, 6.106, 11.449], [-2.437, 10.96, 11.354], [-7.322, 10.962, 11.438], [-2.427, 3.652, 11.457], [-2.426, 8.534, 11.439], [-7.31, 8.536, 11.354], [2.418, 3.642, 11.449], [-4.851, 4.881, 11.418], [-4.874, 9.748, 11.433], [-0.022, -0.008, 11.418], [0.0, 4.874, 11.445], [0.006, 7.313, 10.3], [-4.853, 7.316, 10.336], [-4.896, 12.179, 10.336], [-0.006, 2.434, 10.3], [-3.656, 4.874, 9.016], [-3.656, 9.748, 9.016], [-8.53, 9.748, 9.016], [1.218, 4.874, 9.016], [-1.218, 4.874, 9.016], [-1.218, 9.748, 9.016], [-6.093, 9.748, 9.016], [3.656, 4.874, 9.016], [-2.437, 2.437, 9.016], [-2.437, 7.311, 9.016], [-7.311, 7.311, 9.016], [2.437, 2.437, 9.016], [-0.0, 7.311, 7.788], [-4.874, 7.311, 7.788], [-4.874, 12.185, 7.788], [-0.0, 2.437, 7.788], [2.437, 6.087, 6.641], [-2.437, 6.087, 6.641], [-2.437, 10.961, 6.641], [-7.311, 10.961, 6.641], [-2.437, 3.661, 6.641], [-2.437, 8.535, 6.641], [-7.311, 8.535, 6.641], [2.437, 3.661, 6.641], [-0.0, 9.748, 6.46], [-4.874, 9.748, 6.46], [-4.874, 14.622, 6.46], [-0.0, 4.874, 6.46], [0.002, 7.31, 5.5], [-4.873, 7.31, 5.5], [-4.873, 12.185, 5.5], [0.002, 2.436, 5.5], [-2.404, 17.887, 16.165], [-4.848, 16.863, 15.473], [-7.298, 15.714, 16.175], [-4.872, 19.494, 16.288], [-7.32, 18.4, 16.176], [-9.77, 17.254, 15.477], [-7.341, 21.101, 16.167], [-9.764, 20.183, 16.174], [-12.145, 18.986, 16.13], [-9.754, 22.968, 16.078], [-12.184, 21.93, 15.991], [-14.614, 20.893, 16.078], [-12.222, 24.876, 16.129], [-4.855, 13.931, 16.174], [-6.067, 12.011, 18.352], [-3.669, 15.872, 18.303], [-6.07, 14.82, 18.359], [-3.649, 18.613, 18.367], [-6.068, 17.559, 18.334], [-8.55, 16.553, 18.334], [-6.095, 20.373, 18.368], [-8.549, 19.291, 18.358], [-10.95, 18.24, 18.304], [-8.552, 22.101, 18.353], [-10.988, 21.047, 18.325], [-13.401, 20.004, 18.302], [-10.966, 23.855, 18.301], [-13.38, 22.813, 18.326], [-2.435, 17.753, 20.572], [-4.872, 16.708, 20.572], [-7.309, 15.664, 20.572], [-4.872, 19.493, 20.572], [-7.309, 18.449, 20.572], [-9.746, 17.404, 20.572], [-7.309, 21.234, 20.572], [-9.746, 20.19, 20.572], [-12.183, 19.145, 20.572], [-9.746, 22.975, 20.572], [-12.183, 21.93, 20.572], [-14.62, 20.886, 20.572], [-12.183, 24.716, 20.572], [-4.872, 13.923, 20.572], [-6.091, 12.008, 22.795], [-3.654, 15.838, 22.795], [-6.091, 14.793, 22.795], [-3.654, 18.623, 22.795], [-6.091, 17.578, 22.795], [-8.528, 16.534, 22.795], [-6.091, 20.364, 22.795], [-8.528, 19.319, 22.795], [-10.965, 18.275, 22.795], [-8.528, 22.104, 22.795], [-10.965, 21.06, 22.795], [-13.402, 20.016, 22.795], [-10.965, 23.845, 22.795], [-13.402, 22.801, 22.795]]}, "run_times": ["search of a film's placings with PET-MAD (120 atoms): 54 s on 16 vCPUs (Intel Xeon).", "r²SCAN+rVV10 relaxation of a slab, 5 runs (56 to 120 atoms): 57 to 452 s each on 16 vCPUs (AMD EPYC, Intel Xeon)."]}